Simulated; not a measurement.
{"material": "Ta₂C on Si(111)", "family": "metallic compounds on silicon and germanium", "design": {"semiconductor": "Si", "face": "(111)", "contact": "Ta2C"}, "name": "Ta₂C on Si(111)", "semiconductor": "Si", "semiconductor_face": "(111)", "contact": "Ta2C", "contact_structure": "relaxed from COD 8101059", "contact_space_group": "P-3m1", "spin": "none, so any magnetic order is left out", "terminating_element": null, "segregated_element": null, "method": "Periodic cells of alternating semiconductor and contact, each with two interfaces and its own orientation of the contact, which takes the strain. The learned potential PET-MAD chose each cell's endings and arrangement. Our DFT code then relaxed all but the semiconductor's middle in r²SCAN (PAW, 480 eV). A barrier joins r²SCAN's Fermi level to the bulk's HSE06 band edges through the electrostatic potential in that middle, with spin–orbit coupling in the valence edge. It and the interface energy are means of the cell's two interfaces. The interface energy is against the bulk semiconductor and the strained contact, whose strain energy is the learned potential's, at the chemical potentials given, and against the pure element for any added atoms. A relaxation has settled once its forces are under 0.12 eV/Å and the next step promises under 0.03 eV, or once they are under 0.35 eV/Å and two steps have gained under 0.03 eV.", "check_against_measurements": {"summary": "This method failed its comparison with measurements on such contacts. Against published barriers of 12 compound contacts on Si and Ge, half of them sputtered nitrides and most with one reading, it was 0.30 eV off (root mean square). The difference between two contacts was 0.36 eV off, which is worse than the 0.26 eV of predicting none, and had the right sign in only 7 of 18 pairs that differ by 0.2 eV or more. Three of the nitrides, including the worst miss, had an amorphous layer at the interface, which the calculation lacks, but it fails without them too. SiGe and interface energies are unchecked. So these values are this method's, and aren't known to be a real contact's.", "properties": {}}, "notes": ["every interface is clean and at 0 K; the search lets the outer 3 to 4 Å of each crystal mix, which for a reactive metal can take up most or all of the contact, as that may be only 11 Å thick", "the search is short and can miss the lowest arrangement, and the barriers have no image lowering or band bending", "the k-mesh is shifted to leave out the zone's centre, so states at a band's very edge aren't sampled; a negative barrier means that the Fermi level lies in the band, and its size is rough", "VASP supplied the band edges' small steps from the k-mesh to the true extrema, and the spin–orbit shift"], "electron_barrier_eV": 0.31, "hole_barrier_eV": 0.81, "hse06_band_gap_eV": 1.12, "interface_energy_J_per_m2": 1.25, "values_are": "means over the cells", "cells_without_a_result": 0, "barrier_standard_error_eV": 0.08, "barrier_standard_error_is": "from the 0.14 eV by which such a contact's cells usually scatter", "chemical_potentials_against_the_elements_eV": {"Si": 0.0, "Ta": -0.55, "C": -1.1}, "cells": [{"contact_face": "(10-10)", "contact_strains_percent": [-0.2, -4.5], "area_angstrom2": 102.5, "formula": "C28Si122Ta72", "electron_barrier_eV": 0.41, "hole_barrier_eV": 0.71, "interface_energy_J_per_m2": 1.22, "depth_of_the_deepest_atom_whose_bonding_differs_from_the_bulks_angstrom": 4.0, "k_mesh": [4, 4, 1], "largest_force_eV_per_angstrom": 0.057, "relaxation_settled": true, "thickest_mixed_layer_angstrom": 1.2, "contact_atoms": 100, "contact_atoms_over_3.6_angstrom_from_the_semiconductors": 58, "structure_from_the_learned_potential": {"lattice_angstrom": [[-1.923, 9.993, 0.0], [-9.616, -3.331, 0.0], [1.143, -3.907, 36.627]], "species": ["Ta", "Ta", "Ta", "Ta", "Ta", "Ta", "Ta", "C", "C", "C", "C", "C", "C", "C", "Ta", "Ta", "Ta", "Ta", "Ta", "Ta", "Ta", "Ta", "Ta", "Ta", "Ta", "Ta", "Ta", "Ta", "Si", "Si", "Si", "Si", "Si", "Si", "Si", "Si", "Si", "Si", "Si", "Si", "Si", "Ta", "Si", "Si", "Si", "Si", "Si", "Si", "Si", "Si", "Si", "Si", "Si", "Si", "Si", "Si", "Si", "Si", "Si", "Si", "Si", "Si", "Si", "Si", "Si", "Si", "Si", "Si", "Si", "Si", "Si", "Si", "Si", "Si", "Si", "Si", "Si", "Si", "Si", "Si", "Si", "Si", "Si", "Si", "Si", "Si", "Si", "Si", "Si", "Si", "Si", "Si", "Si", "Si", "Si", "Si", "Si", "Si", "Si", "Si", "Si", "Si", "Si", "Si", "Si", "Si", "Si", "Si", "Si", "Si", "Si", "Si", "Si", "Si", "Si", "Si", "Si", "Si", "Si", "Si", "Si", "Si", "Si", "Si", "Si", "Si", "Si", "Si", "Si", "Si", "Si", "Si", "Si", "Si", "Si", "Si", "Si", "Si", "Ta", "Si", "Si", "Si", "Si", "Si", "Si", "Si", "Si", "Si", "Si", "Si", "Si", "Si", "Ta", "Ta", "Ta", "Ta", "Ta", "Ta", "Ta", "Ta", "Ta", "Ta", "Ta", "Ta", "Ta", "Ta", "C", "C", "C", "C", "C", "C", "C", "Ta", "Ta", "Ta", "Ta", "Ta", "Ta", "Ta", "Ta", "Ta", "Ta", "Ta", "Ta", "Ta", "Ta", "C", "C", "C", "C", "C", "C", "C", "Ta", "Ta", "Ta", "Ta", "Ta", "Ta", "Ta", "Ta", "Ta", "Ta", "Ta", "Ta", "Ta", "Ta", "C", "C", "C", "C", "C", "C", "C", "Ta", "Ta", "Ta", "Ta", "Ta", "Ta", "Ta"], "cartesian_positions_angstrom": [[-8.715, 0.646, -15.122], [-6.797, -1.746, -15.11], [-2.952, 8.746, -15.081], [-6.774, 5.877, -15.096], [-2.96, 1.122, -15.074], [-10.657, 2.992, -15.056], [-4.894, 3.512, -15.058], [-6.757, 7.861, -14.261], [-6.743, 0.24, -14.232], [-2.971, 3.096, -14.208], [-8.704, 2.582, -14.218], [-10.665, 4.977, -14.207], [-1.024, 0.704, -14.19], [-4.852, 5.452, -14.177], [-8.692, 4.582, -13.458], [-4.802, 7.426, -13.4], [-1.021, 2.698, -13.389], [-6.779, 2.183, -13.293], [-4.841, -0.213, -13.262], [-2.952, 5.023, -13.191], [-10.679, 6.914, -13.173], [-7.787, -0.506, -12.524], [-7.777, 7.163, -12.492], [-3.896, 2.417, -12.357], [-1.924, 7.563, -12.343], [-2.002, 0.057, -12.333], [-9.606, 1.828, -12.332], [-5.815, 4.854, -12.242], [-7.857, 3.578, -11.22], [-9.451, 5.527, -11.151], [-5.541, 8.262, -11.14], [-9.805, -1.455, -11.101], [-3.928, 6.291, -10.95], [-1.937, 3.659, -10.927], [-5.896, -0.67, -10.852], [-7.639, 1.189, -10.624], [-2.106, 9.524, -10.592], [-5.721, 2.77, -10.521], [-3.902, 0.58, -10.501], [-10.056, 3.339, -10.332], [-6.857, 6.497, -10.286], [-7.629, -2.252, -10.009], [-1.92, 3.396, -8.46], [-3.861, 6.609, -8.449], [-7.713, 0.107, -8.411], [-1.951, 9.936, -8.237], [-5.748, 3.264, -8.206], [-3.827, 0.082, -8.182], [-7.622, 6.647, -8.127], [-9.67, 3.32, -8.069], [-3.834, 4.436, -7.515], [-1.892, 1.206, -7.502], [-5.689, 7.807, -7.478], [-9.652, 1.069, -7.462], [-7.713, -2.195, -7.451], [-2.005, 7.725, -7.439], [-7.678, 4.399, -7.442], [-5.794, 1.074, -7.404], [-7.693, -2.221, -5.104], [-9.616, 1.11, -5.104], [-5.77, 7.773, -5.104], [-5.77, 1.11, -5.104], [-7.693, 4.442, -5.104], [-1.923, 7.773, -5.104], [-1.923, 1.11, -5.104], [-3.846, 4.442, -5.104], [-5.77, -1.11, -4.318], [-7.693, 2.221, -4.318], [-3.846, 8.883, -4.318], [-3.846, 2.221, -4.318], [-5.77, 5.552, -4.318], [-9.616, 5.552, -4.318], [-9.616, -1.11, -4.318], [-1.923, 5.552, -4.318], [-5.77, -1.11, -1.963], [-7.693, 2.221, -1.963], [-3.846, 8.883, -1.963], [-3.846, 2.221, -1.963], [-5.77, 5.552, -1.963], [-9.616, 5.552, -1.963], [-9.616, -1.11, -1.963], [-1.923, 5.552, -1.963], [-3.846, 0.0, -1.178], [-5.77, 3.331, -1.178], [-1.923, 9.993, -1.178], [-1.923, 3.331, -1.178], [-3.846, 6.662, -1.178], [-7.693, 6.662, -1.178], [-7.693, 0.0, -1.178], [-9.616, 3.331, -1.178], [-3.846, 0.0, 1.178], [-5.77, 3.331, 1.178], [-1.923, 9.993, 1.178], [-1.923, 3.331, 1.178], [-3.846, 6.662, 1.178], [-7.693, 6.662, 1.178], [-7.693, 0.0, 1.178], [-9.616, 3.331, 1.178], [-1.923, 1.11, 1.963], [-3.846, 4.442, 1.963], [-7.693, -2.221, 1.963], [-9.616, 1.11, 1.963], [-1.923, 7.773, 1.963], [-5.77, 7.773, 1.963], [-5.77, 1.11, 1.963], [-7.693, 4.442, 1.963], [-1.923, 1.11, 4.318], [-3.846, 4.442, 4.318], [-7.693, -2.221, 4.318], [-9.616, 1.11, 4.318], [-1.923, 7.773, 4.318], [-5.77, 7.773, 4.318], [-5.77, 1.11, 4.318], [-7.693, 4.442, 4.318], [-9.616, -1.11, 5.104], [-1.923, 5.552, 5.104], [-5.77, -1.11, 5.104], [-7.693, 2.221, 5.104], [-9.616, 5.552, 5.104], [-3.846, 8.883, 5.104], [-3.846, 2.221, 5.104], [-5.77, 5.552, 5.104], [-9.59, -1.075, 7.404], [-9.632, 5.592, 7.445], [-5.688, 5.602, 7.437], [-7.671, 2.197, 7.45], [-5.738, -1.068, 7.461], [-2.008, 5.516, 7.479], [-3.877, 2.122, 7.499], [-3.861, 8.89, 7.516], [-7.64, 6.672, 8.07], [-9.689, 3.343, 8.123], [-1.943, 3.244, 8.18], [-0.023, 0.066, 8.207], [-5.736, 3.392, 8.232], [-7.676, -0.101, 8.41], [-3.836, 6.717, 8.451], [-3.853, -0.067, 8.461], [-7.755, 2.253, 10.009], [-10.453, 3.5, 10.28], [-7.241, 6.659, 10.333], [-1.862, 2.748, 10.498], [-9.674, -2.767, 10.519], [-5.583, 3.795, 10.588], [-7.753, -1.189, 10.625], [-9.493, 0.676, 10.848], [-3.834, -0.326, 10.927], [-3.773, 7.035, 10.944], [-5.578, 1.458, 11.106], [-2.159, 5.064, 11.135], [-7.852, 4.467, 11.149], [-9.454, 6.415, 11.211], [-1.886, 8.473, 12.236], [-5.783, -1.827, 12.327], [-3.77, 3.274, 12.333], [-5.764, 5.758, 12.34], [-1.879, 0.915, 12.359], [-9.534, 2.833, 12.484], [-7.6, 0.51, 12.518], [-6.629, 3.08, 13.175], [-4.738, 8.303, 13.184], [-0.928, 3.549, 13.258], [-8.606, -2.178, 13.286], [-2.891, 5.9, 13.397], [-4.748, 0.635, 13.389], [-8.614, 5.417, 13.449], [-2.838, 7.874, 14.178], [-4.746, 2.628, 14.193], [-6.643, 5.019, 14.205], [-8.604, 7.415, 14.214], [-2.8, 0.236, 14.211], [-8.64, -0.238, 14.229], [-10.55, 2.135, 14.257], [-6.65, 7.004, 15.05], [-0.875, -0.179, 15.054], [-2.808, 2.212, 15.071], [-10.532, 4.12, 15.09], [-4.739, 4.582, 15.078], [-8.587, 1.749, 15.104], [-6.669, -0.642, 15.116], [-3.754, -0.481, 16.048], [-5.692, 1.902, 16.034], [-9.544, -0.959, 16.051], [-7.602, 4.281, 16.046], [-1.848, 4.739, 16.076], [-9.543, 6.657, 16.058], [-3.771, 7.137, 16.047], [-7.617, -1.375, 16.951], [-9.534, 1.003, 16.951], [-3.76, 1.482, 16.931], [-1.847, 6.716, 16.95], [-5.681, 3.861, 16.933], [-3.754, 9.098, 16.933], [-7.602, 6.247, 16.928], [-5.679, -1.788, 17.832], [-7.607, 0.591, 17.841], [-1.836, 1.065, 17.835], [-9.531, 2.972, 17.842], [-3.758, 3.443, 17.83], [-1.836, 8.681, 17.837], [-5.68, 5.829, 17.822], [-4.711, 0.74, 18.789], [-6.633, 3.118, 18.783], [-0.868, 3.593, 18.803], [-8.557, 5.499, 18.782], [-2.789, 5.979, 18.795], [-8.562, -2.115, 18.792], [-4.711, 8.356, 18.79], [-8.562, -0.158, 19.697], [-10.483, 2.229, 19.693], [-4.7, 2.705, 19.675], [-2.787, 7.938, 19.696], [-6.63, 5.087, 19.674], [-2.793, 0.322, 19.694], [-8.547, 7.464, 19.673], [-6.621, -0.567, 20.566], [-8.563, 1.809, 20.579], [-2.776, 2.284, 20.579], [-10.472, 4.187, 20.595], [-4.699, 4.682, 20.551], [-0.871, -0.092, 20.58], [-6.621, 7.049, 20.574]]}, "structure_relaxed_in_r2scan": {"lattice_angstrom": [[-1.923, 9.993, 0.0], [-9.616, -3.331, 0.0], [1.151, -3.869, 36.663]], "species": ["Ta", "Ta", "Ta", "Ta", "Ta", "Ta", "Ta", "C", "C", "C", "C", "C", "C", "C", "Ta", "Ta", "Ta", "Ta", "Ta", "Ta", "Ta", "Ta", "Ta", "Ta", "Ta", "Ta", "Ta", "Ta", "Si", "Si", "Si", "Si", "Si", "Si", "Si", "Si", "Si", "Si", "Si", "Si", "Si", "Ta", "Si", "Si", "Si", "Si", "Si", "Si", "Si", "Si", "Si", "Si", "Si", "Si", "Si", "Si", "Si", "Si", "Si", "Si", "Si", "Si", "Si", "Si", "Si", "Si", "Si", "Si", "Si", "Si", "Si", "Si", "Si", "Si", "Si", "Si", "Si", "Si", "Si", "Si", "Si", "Si", "Si", "Si", "Si", "Si", "Si", "Si", "Si", "Si", "Si", "Si", "Si", "Si", "Si", "Si", "Si", "Si", "Si", "Si", "Si", "Si", "Si", "Si", "Si", "Si", "Si", "Si", "Si", "Si", "Si", "Si", "Si", "Si", "Si", "Si", "Si", "Si", "Si", "Si", "Si", "Si", "Si", "Si", "Si", "Si", "Si", "Si", "Si", "Si", "Si", "Si", "Si", "Si", "Si", "Si", "Si", "Si", "Ta", "Si", "Si", "Si", "Si", "Si", "Si", "Si", "Si", "Si", "Si", "Si", "Si", "Si", "Ta", "Ta", "Ta", "Ta", "Ta", "Ta", "Ta", "Ta", "Ta", "Ta", "Ta", "Ta", "Ta", "Ta", "C", "C", "C", "C", "C", "C", "C", "Ta", "Ta", "Ta", "Ta", "Ta", "Ta", "Ta", "Ta", "Ta", "Ta", "Ta", "Ta", "Ta", "Ta", "C", "C", "C", "C", "C", "C", "C", "Ta", "Ta", "Ta", "Ta", "Ta", "Ta", "Ta", "Ta", "Ta", "Ta", "Ta", "Ta", "Ta", "Ta", "C", "C", "C", "C", "C", "C", "C", "Ta", "Ta", "Ta", "Ta", "Ta", "Ta", "Ta"], "cartesian_positions_angstrom": [[-8.726, 0.657, -15.152], [-6.803, -1.744, -15.129], [-2.958, 8.754, -15.11], [-6.782, 5.877, -15.12], [-2.968, 1.127, -15.089], [-10.665, 3.006, -15.087], [-4.898, 3.515, -15.084], [-6.764, 7.864, -14.26], [-6.754, 0.248, -14.273], [-2.968, 3.113, -14.225], [-8.709, 2.592, -14.243], [-10.662, 4.986, -14.229], [-1.024, 0.715, -14.214], [-4.861, 5.459, -14.196], [-8.686, 4.592, -13.469], [-4.791, 7.432, -13.418], [-1.032, 2.701, -13.398], [-6.759, 2.2, -13.363], [-4.856, -0.184, -13.304], [-2.94, 5.05, -13.263], [-10.672, 6.93, -13.248], [-7.785, -0.495, -12.555], [-7.759, 7.146, -12.469], [-3.944, 2.452, -12.369], [-1.911, 7.589, -12.348], [-1.987, 0.07, -12.354], [-9.591, 1.847, -12.352], [-5.813, 4.845, -12.272], [-7.887, 3.564, -11.215], [-9.456, 5.53, -11.158], [-5.542, 8.3, -11.16], [-9.783, -1.443, -11.113], [-3.957, 6.315, -10.941], [-1.933, 3.63, -10.942], [-5.935, -0.665, -10.845], [-7.652, 1.138, -10.613], [-2.129, 9.551, -10.595], [-5.73, 2.801, -10.506], [-3.909, 0.603, -10.521], [-10.117, 3.337, -10.338], [-6.691, 6.469, -10.291], [-7.638, -2.279, -9.985], [-1.915, 3.376, -8.472], [-3.851, 6.606, -8.445], [-7.708, 0.093, -8.412], [-1.965, 9.916, -8.238], [-5.763, 3.261, -8.198], [-3.844, 0.076, -8.215], [-7.639, 6.647, -8.181], [-9.674, 3.314, -8.081], [-3.83, 4.426, -7.516], [-1.905, 1.182, -7.503], [-5.703, 7.799, -7.491], [-9.644, 1.056, -7.457], [-7.754, -2.216, -7.437], [-2.001, 7.719, -7.428], [-7.689, 4.413, -7.449], [-5.802, 1.065, -7.405], [-7.693, -2.221, -5.104], [-9.616, 1.11, -5.104], [-5.77, 7.773, -5.104], [-5.77, 1.11, -5.104], [-7.693, 4.442, -5.104], [-1.923, 7.773, -5.104], [-1.923, 1.11, -5.104], [-3.846, 4.442, -5.104], [-5.77, -1.11, -4.318], [-7.693, 2.221, -4.318], [-3.846, 8.883, -4.318], [-3.846, 2.221, -4.318], [-5.77, 5.552, -4.318], [-9.616, 5.552, -4.318], [-9.616, -1.11, -4.318], [-1.923, 5.552, -4.318], [-5.77, -1.11, -1.963], [-7.693, 2.221, -1.963], [-3.846, 8.883, -1.963], [-3.846, 2.221, -1.963], [-5.77, 5.552, -1.963], [-9.616, 5.552, -1.963], [-9.616, -1.11, -1.963], [-1.923, 5.552, -1.963], [-3.846, 0.0, -1.178], [-5.77, 3.331, -1.178], [-1.923, 9.993, -1.178], [-1.923, 3.331, -1.178], [-3.846, 6.662, -1.178], [-7.693, 6.662, -1.178], [-7.693, 0.0, -1.178], [-9.616, 3.331, -1.178], [-3.846, 0.0, 1.178], [-5.77, 3.331, 1.178], [-1.923, 9.993, 1.178], [-1.923, 3.331, 1.178], [-3.846, 6.662, 1.178], [-7.693, 6.662, 1.178], [-7.693, 0.0, 1.178], [-9.616, 3.331, 1.178], [-1.923, 1.11, 1.963], [-3.846, 4.442, 1.963], [-7.693, -2.221, 1.963], [-9.616, 1.11, 1.963], [-1.923, 7.773, 1.963], [-5.77, 7.773, 1.963], [-5.77, 1.11, 1.963], [-7.693, 4.442, 1.963], [-1.923, 1.11, 4.318], [-3.846, 4.442, 4.318], [-7.693, -2.221, 4.318], [-9.616, 1.11, 4.318], [-1.923, 7.773, 4.318], [-5.77, 7.773, 4.318], [-5.77, 1.11, 4.318], [-7.693, 4.442, 4.318], [-9.616, -1.11, 5.104], [-1.923, 5.552, 5.104], [-5.77, -1.11, 5.104], [-7.693, 2.221, 5.104], [-9.616, 5.552, 5.104], [-3.846, 8.883, 5.104], [-3.846, 2.221, 5.104], [-5.77, 5.552, 5.104], [-9.583, -1.068, 7.405], [-9.62, 5.578, 7.448], [-5.692, 5.603, 7.427], [-7.63, 2.213, 7.435], [-5.742, -1.059, 7.456], [-1.989, 5.524, 7.49], [-3.864, 2.147, 7.502], [-3.863, 8.894, 7.515], [-7.635, 6.676, 8.079], [-9.667, 3.343, 8.176], [-1.924, 3.253, 8.213], [-0.008, 0.066, 8.196], [-5.727, 3.406, 8.235], [-7.678, -0.096, 8.412], [-3.842, 6.714, 8.444], [-3.855, -0.048, 8.47], [-7.747, 2.274, 9.982], [-10.613, 3.517, 10.287], [-7.188, 6.652, 10.335], [-1.859, 2.722, 10.518], [-9.656, -2.807, 10.504], [-5.562, 3.768, 10.592], [-7.735, -1.146, 10.611], [-9.45, 0.659, 10.84], [-3.836, -0.305, 10.938], [-3.737, 7.004, 10.937], [-5.603, 1.437, 11.109], [-2.15, 5.018, 11.154], [-7.851, 4.457, 11.155], [-9.422, 6.422, 11.208], [-1.879, 8.472, 12.267], [-5.794, -1.854, 12.348], [-3.782, 3.254, 12.35], [-5.78, 5.728, 12.344], [-1.825, 0.872, 12.365], [-9.55, 2.84, 12.465], [-7.601, 0.489, 12.55], [-6.636, 3.056, 13.243], [-4.752, 8.267, 13.257], [-0.914, 3.508, 13.297], [-8.627, -2.208, 13.356], [-2.902, 5.884, 13.412], [-4.738, 0.623, 13.394], [-8.622, 5.394, 13.464], [-2.831, 7.858, 14.191], [-4.745, 2.609, 14.209], [-6.648, 5.0, 14.225], [-8.6, 7.394, 14.237], [-2.802, 0.21, 14.22], [-8.632, -0.256, 14.267], [-10.545, 2.121, 14.255], [-6.644, 6.979, 15.082], [-0.871, -0.192, 15.079], [-2.801, 2.196, 15.084], [-10.526, 4.108, 15.114], [-4.735, 4.562, 15.106], [-8.583, 1.736, 15.123], [-6.66, -0.665, 15.146], [-3.752, -0.48, 16.059], [-5.69, 1.9, 16.05], [-9.546, -0.95, 16.076], [-7.599, 4.284, 16.065], [-1.847, 4.753, 16.075], [-9.542, 6.66, 16.091], [-3.772, 7.143, 16.066], [-7.615, -1.37, 16.971], [-9.533, 1.012, 16.966], [-3.756, 1.485, 16.945], [-1.844, 6.72, 16.967], [-5.678, 3.862, 16.952], [-3.753, 9.101, 16.954], [-7.595, 6.247, 16.951], [-5.67, -1.79, 17.847], [-7.606, 0.593, 17.861], [-1.832, 1.065, 17.847], [-9.525, 2.977, 17.854], [-3.754, 3.442, 17.849], [-1.835, 8.684, 17.859], [-5.672, 5.826, 17.842], [-4.708, 0.762, 18.798], [-6.633, 3.139, 18.803], [-0.871, 3.621, 18.814], [-8.553, 5.524, 18.796], [-2.788, 6.005, 18.808], [-8.565, -2.087, 18.81], [-4.711, 8.382, 18.81], [-8.564, -0.131, 19.706], [-10.48, 2.254, 19.705], [-4.698, 2.727, 19.69], [-2.786, 7.962, 19.712], [-6.626, 5.104, 19.691], [-2.79, 0.346, 19.703], [-8.544, 7.486, 19.685], [-6.616, -0.544, 20.565], [-8.559, 1.832, 20.592], [-2.77, 2.304, 20.591], [-10.468, 4.216, 20.607], [-4.695, 4.694, 20.582], [-0.867, -0.066, 20.598], [-6.613, 7.066, 20.58]]}}, {"contact_face": "(10-10)", "contact_strains_percent": [2.9, -5.5], "area_angstrom2": 89.7, "formula": "C24Si107Ta63", "electron_barrier_eV": 0.25, "hole_barrier_eV": 0.87, "interface_energy_J_per_m2": 1.26, "depth_of_the_deepest_atom_whose_bonding_differs_from_the_bulks_angstrom": 4.0, "k_mesh": [4, 4, 1], "largest_force_eV_per_angstrom": 0.071, "relaxation_settled": true, "thickest_mixed_layer_angstrom": 1.2, "contact_atoms": 87, "contact_atoms_over_3.6_angstrom_from_the_semiconductors": 51, "structure_from_the_learned_potential": {"lattice_angstrom": [[-1.923, 9.993, 0.0], [-7.693, -6.662, 0.0], [3.805, 1.207, 36.712]], "species": ["Ta", "Ta", "Ta", "Ta", "Ta", "Ta", "C", "C", "C", "C", "C", "C", "Ta", "Ta", "Ta", "Ta", "Ta", "Ta", "Ta", "Ta", "Ta", "Ta", "Ta", "Ta", "Si", "Si", "Si", "Si", "Si", "Si", "Si", "Si", "Si", "Si", "Si", "Si", "Ta", "Si", "Si", "Si", "Si", "Si", "Si", "Si", "Si", "Si", "Si", "Si", "Si", "Si", "Si", "Si", "Si", "Si", "Si", "Si", "Si", "Si", "Si", "Si", "Si", "Si", "Si", "Si", "Si", "Si", "Si", "Si", "Si", "Si", "Si", "Si", "Si", "Si", "Si", "Si", "Si", "Si", "Si", "Si", "Si", "Si", "Si", "Si", "Si", "Si", "Si", "Si", "Si", "Si", "Si", "Si", "Si", "Si", "Si", "Si", "Si", "Si", "Si", "Si", "Si", "Si", "Si", "Si", "Si", "Si", "Si", "Si", "Si", "Si", "Si", "Si", "Si", "Si", "Si", "Si", "Si", "Si", "Si", "Si", "Si", "Ta", "Ta", "Si", "Si", "Si", "Si", "Si", "Si", "Si", "Si", "Si", "Si", "Si", "Ta", "Ta", "Ta", "Ta", "Ta", "Ta", "Ta", "Ta", "Ta", "Ta", "Ta", "Ta", "C", "C", "C", "C", "C", "C", "Ta", "Ta", "Ta", "Ta", "Ta", "Ta", "Ta", "Ta", "Ta", "Ta", "Ta", "Ta", "C", "C", "C", "C", "C", "C", "Ta", "Ta", "Ta", "Ta", "Ta", "Ta", "Ta", "Ta", "Ta", "Ta", "Ta", "Ta", "C", "C", "C", "C", "C", "C", "Ta", "Ta", "Ta", "Ta", "Ta", "Ta"], "cartesian_positions_angstrom": [[-1.859, 6.579, -15.261], [-6.675, 0.486, -15.249], [-4.75, 6.027, -15.243], [-5.724, -4.513, -15.205], [-3.808, 1.047, -15.214], [-0.92, 1.565, -15.16], [-3.53, 7.631, -14.417], [-8.372, 1.53, -14.406], [-4.512, -2.971, -14.363], [-5.496, 2.022, -14.359], [-7.425, -3.531, -14.298], [-2.61, 2.579, -14.29], [-3.315, -1.36, -13.627], [-6.212, -1.927, -13.558], [-7.148, 3.11, -13.541], [-4.33, 3.605, -13.519], [-1.438, 4.143, -13.357], [-2.331, 9.161, -13.358], [-8.197, 0.295, -12.625], [-3.276, 6.438, -12.621], [-6.109, 5.887, -12.45], [-5.376, 0.86, -12.428], [-7.128, -4.668, -12.404], [-2.415, 1.364, -12.401], [-4.717, -1.583, -11.422], [-2.222, -1.249, -11.316], [-8.133, 2.78, -11.282], [-3.284, 4.12, -11.265], [-7.549, -1.96, -11.26], [-5.665, 3.287, -11.114], [-0.557, 0.401, -10.642], [-1.365, 2.983, -10.593], [-5.774, -3.45, -10.502], [-7.128, 0.294, -10.406], [-3.841, 0.342, -10.408], [-4.308, 6.088, -10.392], [-2.047, 7.757, -10.209], [-5.739, 3.36, -8.522], [-0.055, 0.058, -8.311], [-1.817, 3.304, -8.262], [-3.884, 6.618, -8.192], [-7.646, 0.033, -8.18], [-5.753, -3.355, -8.177], [-3.875, 0.067, -8.125], [-7.652, 4.391, -7.522], [-3.82, 4.372, -7.507], [-1.933, 7.812, -7.491], [-5.778, 1.24, -7.441], [-3.852, -2.193, -7.441], [-7.658, -2.21, -7.437], [-1.93, 1.125, -7.41], [-7.693, -2.221, -5.104], [-1.923, 7.773, -5.104], [-5.77, 1.11, -5.104], [-7.693, 4.442, -5.104], [-1.923, 1.11, -5.104], [-3.846, 4.442, -5.104], [-3.846, -2.221, -5.104], [-5.77, -1.11, -4.318], [-7.693, 2.221, -4.318], [-3.846, 2.221, -4.318], [-5.77, 5.552, -4.318], [-7.693, -4.442, -4.318], [-1.923, 5.552, -4.318], [-1.923, -1.11, -4.318], [-5.77, -1.11, -1.963], [-7.693, 2.221, -1.963], [-3.846, 2.221, -1.963], [-5.77, 5.552, -1.963], [-7.693, -4.442, -1.963], [-1.923, 5.552, -1.963], [-1.923, -1.11, -1.963], [-3.846, 0.0, -1.178], [-5.77, 3.331, -1.178], [-1.923, 3.331, -1.178], [-3.846, 6.662, -1.178], [-5.77, -3.331, -1.178], [-7.693, 0.0, -1.178], [-1.923, 9.993, -1.178], [-3.846, 0.0, 1.178], [-5.77, 3.331, 1.178], [-1.923, 3.331, 1.178], [-3.846, 6.662, 1.178], [-5.77, -3.331, 1.178], [-7.693, 0.0, 1.178], [-1.923, 9.993, 1.178], [-1.923, 1.11, 1.963], [-3.846, 4.442, 1.963], [-7.693, -2.221, 1.963], [-1.923, 7.773, 1.963], [-3.846, -2.221, 1.963], [-5.77, 1.11, 1.963], [-7.693, 4.442, 1.963], [-1.923, 1.11, 4.318], [-3.846, 4.442, 4.318], [-7.693, -2.221, 4.318], [-1.923, 7.773, 4.318], [-3.846, -2.221, 4.318], [-5.77, 1.11, 4.318], [-7.693, 4.442, 4.318], [-7.693, -4.442, 5.104], [-1.923, 5.552, 5.104], [-5.77, -1.11, 5.104], [-7.693, 2.221, 5.104], [-1.923, -1.11, 5.104], [-3.846, 2.221, 5.104], [-5.77, 5.552, 5.104], [-5.758, -1.106, 7.425], [-7.73, -4.491, 7.445], [-3.828, 2.212, 7.458], [-1.966, 5.555, 7.445], [-7.798, 2.213, 7.456], [-1.894, -1.175, 7.483], [-5.816, 5.595, 7.475], [-5.787, 3.332, 8.113], [-3.827, -0.032, 8.197], [-5.886, -3.295, 8.212], [-7.652, -0.046, 8.266], [-1.917, 3.323, 8.31], [-3.865, 6.623, 8.392], [-0.135, 0.028, 8.537], [-7.68, 2.079, 10.058], [-1.795, 5.692, 10.084], [-5.34, 3.909, 10.283], [-6.498, -3.15, 10.506], [-3.786, -0.108, 10.535], [-1.299, 0.64, 10.679], [-7.001, -0.42, 10.716], [-1.723, 3.044, 10.713], [-8.236, 4.483, 10.792], [-2.3, 8.071, 10.89], [-5.449, 1.421, 11.11], [-4.002, 6.512, 11.139], [-6.311, 5.95, 11.198], [-5.19, -1.588, 12.294], [-3.444, 4.116, 12.3], [-8.102, -2.068, 12.347], [-2.32, -1.04, 12.407], [-6.311, 3.496, 12.517], [-9.145, 2.999, 12.593], [-7.16, 0.726, 13.222], [-1.427, 1.873, 13.199], [-6.18, -4.286, 13.282], [-2.342, 6.773, 13.328], [-4.267, 1.197, 13.364], [-5.208, 6.221, 13.477], [-3.099, 2.823, 14.124], [-7.898, -3.294, 14.154], [-5.013, -2.737, 14.221], [-8.846, 1.661, 14.254], [-5.967, 2.214, 14.255], [-4.018, 7.796, 14.273], [-1.906, 4.381, 15.042], [-6.705, -1.717, 15.068], [-3.82, -1.184, 15.102], [-4.767, 3.792, 15.104], [-0.948, -0.617, 15.14], [-7.657, 3.254, 15.149], [-7.662, -4.522, 15.98], [-8.614, 0.461, 16.039], [-2.838, 1.58, 16.004], [-3.806, 6.562, 16.08], [-5.728, 0.996, 16.036], [-4.786, -3.982, 16.058], [-2.613, 8.137, 16.948], [-1.653, 3.146, 16.891], [-3.586, -2.417, 16.949], [-4.53, 2.567, 16.923], [-6.477, -2.964, 16.909], [-7.417, 2.014, 16.944], [-9.116, 3.051, 17.823], [-8.161, -1.955, 17.802], [-2.398, -0.841, 17.83], [-3.34, 4.152, 17.806], [-5.28, -1.408, 17.829], [-6.22, 3.595, 17.821], [-1.41, 1.903, 18.731], [-2.385, 6.894, 18.764], [-4.288, 1.335, 18.746], [-5.275, 6.334, 18.779], [-7.182, 0.78, 18.756], [-6.231, -4.206, 18.756], [-4.082, 7.903, 19.661], [-3.104, 2.915, 19.63], [-5.04, -2.661, 19.68], [-5.981, 2.354, 19.635], [-7.917, -3.194, 19.643], [-8.872, 1.805, 19.64], [-0.961, -0.508, 20.502], [-1.912, 4.487, 20.513], [-3.856, -1.09, 20.56], [-4.8, 3.936, 20.531], [-6.719, -1.64, 20.556], [-7.668, 3.385, 20.516]]}, "structure_relaxed_in_r2scan": {"lattice_angstrom": [[-1.923, 9.993, 0.0], [-7.693, -6.662, 0.0], [3.777, 1.322, 36.755]], "species": ["Ta", "Ta", "Ta", "Ta", "Ta", "Ta", "C", "C", "C", "C", "C", "C", "Ta", "Ta", "Ta", "Ta", "Ta", "Ta", "Ta", "Ta", "Ta", "Ta", "Ta", "Ta", "Si", "Si", "Si", "Si", "Si", "Si", "Si", "Si", "Si", "Si", "Si", "Si", "Ta", "Si", "Si", "Si", "Si", "Si", "Si", "Si", "Si", "Si", "Si", "Si", "Si", "Si", "Si", "Si", "Si", "Si", "Si", "Si", "Si", "Si", "Si", "Si", "Si", "Si", "Si", "Si", "Si", "Si", "Si", "Si", "Si", "Si", "Si", "Si", "Si", "Si", "Si", "Si", "Si", "Si", "Si", "Si", "Si", "Si", "Si", "Si", "Si", "Si", "Si", "Si", "Si", "Si", "Si", "Si", "Si", "Si", "Si", "Si", "Si", "Si", "Si", "Si", "Si", "Si", "Si", "Si", "Si", "Si", "Si", "Si", "Si", "Si", "Si", "Si", "Si", "Si", "Si", "Si", "Si", "Si", "Si", "Si", "Si", "Ta", "Ta", "Si", "Si", "Si", "Si", "Si", "Si", "Si", "Si", "Si", "Si", "Si", "Ta", "Ta", "Ta", "Ta", "Ta", "Ta", "Ta", "Ta", "Ta", "Ta", "Ta", "Ta", "C", "C", "C", "C", "C", "C", "Ta", "Ta", "Ta", "Ta", "Ta", "Ta", "Ta", "Ta", "Ta", "Ta", "Ta", "Ta", "C", "C", "C", "C", "C", "C", "Ta", "Ta", "Ta", "Ta", "Ta", "Ta", "Ta", "Ta", "Ta", "Ta", "Ta", "Ta", "C", "C", "C", "C", "C", "C", "Ta", "Ta", "Ta", "Ta", "Ta", "Ta"], "cartesian_positions_angstrom": [[-1.851, 6.53, -15.286], [-6.662, 0.436, -15.256], [-4.739, 5.972, -15.248], [-5.716, -4.555, -15.223], [-3.792, 0.997, -15.227], [-0.904, 1.526, -15.193], [-3.524, 7.598, -14.429], [-8.363, 1.499, -14.417], [-4.506, -3.014, -14.381], [-5.485, 1.981, -14.377], [-7.415, -3.561, -14.324], [-2.605, 2.54, -14.329], [-3.323, -1.387, -13.642], [-6.2, -1.955, -13.57], [-7.134, 3.093, -13.549], [-4.331, 3.57, -13.538], [-1.432, 4.093, -13.417], [-2.33, 9.163, -13.434], [-8.195, 0.258, -12.642], [-3.264, 6.444, -12.618], [-6.137, 5.869, -12.479], [-5.363, 0.838, -12.444], [-7.102, -4.679, -12.398], [-2.388, 1.333, -12.434], [-4.668, -1.56, -11.414], [-2.21, -1.235, -11.326], [-8.132, 2.742, -11.291], [-3.297, 4.145, -11.297], [-7.585, -1.959, -11.274], [-5.609, 3.172, -11.092], [-0.528, 0.374, -10.642], [-1.395, 2.968, -10.616], [-5.791, -3.388, -10.513], [-7.129, 0.324, -10.421], [-3.812, 0.394, -10.418], [-4.354, 6.051, -10.394], [-2.064, 7.695, -10.256], [-5.758, 3.374, -8.543], [-0.079, 0.088, -8.316], [-1.829, 3.315, -8.285], [-3.878, 6.651, -8.207], [-7.659, 0.057, -8.191], [-5.763, -3.323, -8.187], [-3.878, 0.088, -8.134], [-7.67, 4.417, -7.524], [-3.828, 4.394, -7.522], [-1.941, 7.86, -7.486], [-5.787, 1.255, -7.439], [-3.85, -2.176, -7.448], [-7.674, -2.189, -7.441], [-1.935, 1.148, -7.396], [-7.693, -2.221, -5.104], [-1.923, 7.773, -5.104], [-5.77, 1.11, -5.104], [-7.693, 4.442, -5.104], [-1.923, 1.11, -5.104], [-3.846, 4.442, -5.104], [-3.846, -2.221, -5.104], [-5.77, -1.11, -4.318], [-7.693, 2.221, -4.318], [-3.846, 2.221, -4.318], [-5.77, 5.552, -4.318], [-7.693, -4.442, -4.318], [-1.923, 5.552, -4.318], [-1.923, -1.11, -4.318], [-5.77, -1.11, -1.963], [-7.693, 2.221, -1.963], [-3.846, 2.221, -1.963], [-5.77, 5.552, -1.963], [-7.693, -4.442, -1.963], [-1.923, 5.552, -1.963], [-1.923, -1.11, -1.963], [-3.846, 0.0, -1.178], [-5.77, 3.331, -1.178], [-1.923, 3.331, -1.178], [-3.846, 6.662, -1.178], [-5.77, -3.331, -1.178], [-7.693, 0.0, -1.178], [-1.923, 9.993, -1.178], [-3.846, 0.0, 1.178], [-5.77, 3.331, 1.178], [-1.923, 3.331, 1.178], [-3.846, 6.662, 1.178], [-5.77, -3.331, 1.178], [-7.693, 0.0, 1.178], [-1.923, 9.993, 1.178], [-1.923, 1.11, 1.963], [-3.846, 4.442, 1.963], [-7.693, -2.221, 1.963], [-1.923, 7.773, 1.963], [-3.846, -2.221, 1.963], [-5.77, 1.11, 1.963], [-7.693, 4.442, 1.963], [-1.923, 1.11, 4.318], [-3.846, 4.442, 4.318], [-7.693, -2.221, 4.318], [-1.923, 7.773, 4.318], [-3.846, -2.221, 4.318], [-5.77, 1.11, 4.318], [-7.693, 4.442, 4.318], [-7.693, -4.442, 5.104], [-1.923, 5.552, 5.104], [-5.77, -1.11, 5.104], [-7.693, 2.221, 5.104], [-1.923, -1.11, 5.104], [-3.846, 2.221, 5.104], [-5.77, 5.552, 5.104], [-5.757, -1.126, 7.428], [-7.722, -4.504, 7.447], [-3.838, 2.203, 7.46], [-2.004, 5.534, 7.44], [-7.826, 2.141, 7.42], [-1.859, -1.162, 7.489], [-5.823, 5.577, 7.5], [-5.812, 3.3, 8.117], [-3.818, -0.041, 8.209], [-5.889, -3.304, 8.244], [-7.662, -0.086, 8.282], [-1.914, 3.294, 8.315], [-3.863, 6.632, 8.386], [-0.084, 0.022, 8.562], [-7.627, 2.111, 9.992], [-1.816, 5.594, 10.094], [-5.289, 3.923, 10.269], [-6.489, -3.135, 10.544], [-3.775, -0.131, 10.545], [-1.25, 0.659, 10.734], [-7.011, -0.446, 10.69], [-1.739, 3.003, 10.756], [-8.279, 4.451, 10.743], [-2.256, 8.054, 10.816], [-5.481, 1.38, 11.124], [-4.006, 6.511, 11.081], [-6.302, 5.917, 11.179], [-5.19, -1.584, 12.298], [-3.453, 4.079, 12.348], [-8.141, -2.07, 12.362], [-2.294, -1.093, 12.382], [-6.312, 3.468, 12.504], [-9.145, 2.97, 12.572], [-7.166, 0.699, 13.25], [-1.428, 1.856, 13.273], [-6.189, -4.295, 13.307], [-2.342, 6.756, 13.321], [-4.267, 1.195, 13.371], [-5.207, 6.197, 13.48], [-3.101, 2.813, 14.161], [-7.903, -3.308, 14.188], [-5.015, -2.746, 14.215], [-8.85, 1.65, 14.256], [-5.975, 2.207, 14.257], [-4.019, 7.78, 14.266], [-1.91, 4.38, 15.06], [-6.708, -1.717, 15.067], [-3.82, -1.184, 15.084], [-4.775, 3.787, 15.108], [-0.953, -0.61, 15.123], [-7.669, 3.267, 15.139], [-7.668, -4.507, 16.027], [-8.623, 0.477, 16.045], [-2.85, 1.597, 16.037], [-3.812, 6.584, 16.091], [-5.742, 1.018, 16.056], [-4.791, -3.958, 16.071], [-2.623, 8.158, 16.951], [-1.662, 3.164, 16.919], [-3.592, -2.392, 16.947], [-4.543, 2.59, 16.942], [-6.481, -2.937, 16.925], [-7.429, 2.038, 16.948], [-9.125, 3.071, 17.818], [-8.168, -1.928, 17.809], [-2.406, -0.819, 17.825], [-3.35, 4.173, 17.816], [-5.284, -1.38, 17.83], [-6.23, 3.618, 17.819], [-1.422, 1.945, 18.772], [-2.396, 6.936, 18.788], [-4.304, 1.383, 18.77], [-5.284, 6.38, 18.797], [-7.2, 0.826, 18.776], [-6.239, -4.162, 18.783], [-4.093, 7.95, 19.669], [-3.119, 2.962, 19.652], [-5.052, -2.606, 19.688], [-5.998, 2.401, 19.651], [-7.93, -3.143, 19.663], [-8.888, 1.848, 19.656], [-0.97, -0.469, 20.52], [-1.932, 4.534, 20.534], [-3.865, -1.028, 20.567], [-4.814, 3.988, 20.541], [-6.736, -1.584, 20.563], [-7.684, 3.43, 20.521]]}}, {"contact_face": "(10-10)", "contact_strains_percent": [2.9, -5.5], "area_angstrom2": 89.7, "formula": "C24Si110Ta63", "electron_barrier_eV": 0.27, "hole_barrier_eV": 0.84, "interface_energy_J_per_m2": 1.27, "depth_of_the_deepest_atom_whose_bonding_differs_from_the_bulks_angstrom": 3.9, "k_mesh": [4, 4, 1], "largest_force_eV_per_angstrom": 0.085, "relaxation_settled": true, "thickest_mixed_layer_angstrom": 1.4, "contact_atoms": 87, "contact_atoms_over_3.6_angstrom_from_the_semiconductors": 49, "structure_from_the_learned_potential": {"lattice_angstrom": [[-1.923, 9.993, 0.0], [-7.693, -6.662, 0.0], [1.712, -1.358, 37.163]], "species": ["Ta", "Ta", "Ta", "Ta", "Ta", "Ta", "C", "C", "C", "C", "C", "C", "Ta", "Ta", "Ta", "Ta", "Ta", "Ta", "Ta", "Ta", "Ta", "Ta", "Ta", "Ta", "Si", "Si", "Si", "Si", "Si", "Si", "Si", "Si", "Si", "Si", "Si", "Ta", "Si", "Ta", "Si", "Si", "Si", "Si", "Si", "Si", "Si", "Si", "Si", "Si", "Si", "Si", "Si", "Si", "Si", "Si", "Si", "Si", "Si", "Si", "Si", "Si", "Si", "Si", "Si", "Si", "Si", "Si", "Si", "Si", "Si", "Si", "Si", "Si", "Si", "Si", "Si", "Si", "Si", "Si", "Si", "Si", "Si", "Si", "Si", "Si", "Si", "Si", "Si", "Si", "Si", "Si", "Si", "Si", "Si", "Si", "Si", "Si", "Si", "Si", "Si", "Si", "Si", "Si", "Si", "Si", "Si", "Si", "Si", "Si", "Si", "Si", "Si", "Si", "Si", "Si", "Si", "Si", "Si", "Si", "Si", "Si", "Si", "Si", "Si", "Si", "Ta", "Si", "Si", "Si", "Si", "Si", "Si", "Si", "Si", "Si", "Si", "Si", "Si", "Ta", "Ta", "Ta", "Ta", "Ta", "Ta", "Ta", "Ta", "Ta", "Ta", "Ta", "Ta", "C", "C", "C", "C", "C", "C", "Ta", "Ta", "Ta", "Ta", "Ta", "Ta", "Ta", "Ta", "Ta", "Ta", "Ta", "Ta", "C", "C", "C", "C", "C", "C", "Ta", "Ta", "Ta", "Ta", "Ta", "Ta", "Ta", "Ta", "Ta", "Ta", "Ta", "Ta", "C", "C", "C", "C", "C", "C", "Ta", "Ta", "Ta", "Ta", "Ta", "Ta"], "cartesian_positions_angstrom": [[-3.456, 0.435, -15.605], [-5.391, 2.65, -15.599], [-7.312, -2.889, -15.602], [-7.329, 4.856, -15.576], [-1.536, 5.987, -15.561], [-3.476, 8.172, -15.519], [-3.449, 2.392, -14.756], [-5.34, -3.174, -14.734], [-5.364, 4.632, -14.709], [-1.507, 0.163, -14.698], [-7.307, -0.942, -14.702], [-9.208, 1.29, -14.65], [-5.321, -1.173, -14.009], [-1.457, 2.18, -13.97], [-3.351, 4.379, -13.944], [-7.211, 1.054, -13.893], [-9.213, 3.243, -13.696], [-5.336, 6.581, -13.674], [-6.299, -3.954, -12.909], [-6.3, 3.818, -12.895], [-2.464, -0.577, -12.847], [-4.359, 1.649, -12.841], [-8.13, -1.738, -12.748], [-2.324, 7.149, -12.716], [-5.989, -0.058, -11.769], [-2.531, 3.092, -11.783], [-4.726, -2.02, -11.734], [-0.683, 1.489, -11.685], [-4.077, 5.211, -11.69], [-7.867, 2.144, -11.587], [-6.248, 5.758, -11.046], [-2.483, 9.248, -10.991], [-5.028, 3.196, -10.737], [-3.829, 0.084, -10.692], [-7.948, 0.033, -10.647], [-4.427, 7.573, -10.616], [-6.828, -3.079, -10.546], [-8.204, 4.33, -10.331], [-2.449, 6.062, -10.166], [-1.432, 3.975, -10.042], [-5.72, 3.284, -8.427], [-1.935, 9.931, -8.367], [-5.862, -3.34, -8.364], [-3.831, 0.024, -8.339], [-7.71, -0.023, -8.25], [-3.802, 6.666, -8.196], [-1.944, 3.291, -7.948], [-3.893, -2.23, -7.585], [-7.673, 4.408, -7.547], [-5.77, 1.109, -7.501], [-1.893, 1.026, -7.456], [-1.894, 7.782, -7.418], [-3.91, 4.443, -7.43], [-7.689, -2.226, -7.378], [-7.693, -2.221, -5.104], [-1.923, 7.773, -5.104], [-5.77, 1.11, -5.104], [-7.693, 4.442, -5.104], [-1.923, 1.11, -5.104], [-3.846, 4.442, -5.104], [-3.846, -2.221, -5.104], [-5.77, -1.11, -4.318], [-7.693, 2.221, -4.318], [-3.846, 2.221, -4.318], [-5.77, 5.552, -4.318], [-7.693, -4.442, -4.318], [-1.923, 5.552, -4.318], [-1.923, -1.11, -4.318], [-5.77, -1.11, -1.963], [-7.693, 2.221, -1.963], [-3.846, 2.221, -1.963], [-5.77, 5.552, -1.963], [-7.693, -4.442, -1.963], [-1.923, 5.552, -1.963], [-1.923, -1.11, -1.963], [-3.846, 0.0, -1.178], [-5.77, 3.331, -1.178], [-1.923, 3.331, -1.178], [-3.846, 6.662, -1.178], [-5.77, -3.331, -1.178], [-7.693, 0.0, -1.178], [-1.923, 9.993, -1.178], [-3.846, 0.0, 1.178], [-5.77, 3.331, 1.178], [-1.923, 3.331, 1.178], [-3.846, 6.662, 1.178], [-5.77, -3.331, 1.178], [-7.693, 0.0, 1.178], [-1.923, 9.993, 1.178], [-1.923, 1.11, 1.963], [-3.846, 4.442, 1.963], [-7.693, -2.221, 1.963], [-1.923, 7.773, 1.963], [-3.846, -2.221, 1.963], [-5.77, 1.11, 1.963], [-7.693, 4.442, 1.963], [-1.923, 1.11, 4.318], [-3.846, 4.442, 4.318], [-7.693, -2.221, 4.318], [-1.923, 7.773, 4.318], [-3.846, -2.221, 4.318], [-5.77, 1.11, 4.318], [-7.693, 4.442, 4.318], [-7.693, -4.442, 5.104], [-1.923, 5.552, 5.104], [-5.77, -1.11, 5.104], [-7.693, 2.221, 5.104], [-1.923, -1.11, 5.104], [-3.846, 2.221, 5.104], [-5.77, 5.552, 5.104], [-5.772, -1.104, 7.406], [-1.909, -1.121, 7.422], [-1.929, 5.578, 7.453], [-7.607, 2.302, 7.446], [-7.695, -4.433, 7.483], [-5.798, 5.51, 7.524], [-3.915, 2.148, 7.507], [-7.662, 0.06, 8.109], [-2.013, 3.345, 8.197], [-3.872, 6.675, 8.196], [-9.584, 3.283, 8.243], [-3.831, -0.13, 8.278], [-5.771, -3.259, 8.3], [-5.748, 3.333, 8.508], [-7.777, -4.318, 10.122], [-2.824, 3.369, 10.365], [-7.391, 0.148, 10.391], [-9.03, 2.98, 10.471], [-4.037, 6.794, 10.516], [-3.588, -0.824, 10.587], [-5.738, -2.58, 10.631], [-1.739, 0.591, 10.958], [-5.767, 3.399, 11.073], [-4.084, 1.482, 11.224], [-8.06, -2.04, 11.219], [-7.454, 5.154, 11.24], [-1.863, 6.735, 11.308], [-5.743, -0.489, 12.339], [-3.792, 4.953, 12.374], [-7.729, 1.761, 12.403], [-3.823, -2.772, 12.402], [-1.858, 2.794, 12.58], [-7.574, -5.965, 12.671], [-6.657, -3.244, 13.257], [-2.857, 0.092, 13.345], [-2.877, 7.859, 13.429], [-4.826, 2.274, 13.493], [-6.676, 4.466, 13.516], [-8.668, -1.068, 13.533], [-6.656, -1.299, 14.248], [-4.741, -3.52, 14.278], [-4.713, 4.256, 14.31], [-8.612, 0.932, 14.313], [-0.93, -0.195, 14.339], [-2.844, 2.006, 14.352], [-4.694, 6.223, 15.146], [-6.648, 0.658, 15.155], [-4.71, -1.546, 15.136], [-2.804, 3.99, 15.213], [-0.866, 1.79, 15.222], [-8.561, 2.869, 15.226], [-5.7, 3.427, 16.156], [-1.86, 6.751, 16.15], [-5.689, -4.329, 16.106], [-1.852, -1.012, 16.122], [-7.603, -2.123, 16.113], [-3.778, 1.191, 16.139], [-1.824, 8.722, 17.037], [-5.661, 5.406, 17.007], [-1.815, 0.957, 17.028], [-5.649, -2.36, 16.988], [-3.746, 3.17, 17.037], [-7.589, -0.159, 17.016], [-7.552, 1.807, 17.922], [-3.713, 5.151, 17.918], [-7.542, -5.952, 17.912], [-3.702, -2.617, 17.888], [-1.781, 2.938, 17.916], [-5.631, -0.4, 17.899], [-6.623, 4.575, 18.847], [-2.768, 7.894, 18.857], [-6.612, -3.189, 18.832], [-2.767, 0.13, 18.842], [-8.544, -0.985, 18.863], [-4.705, 2.345, 18.858], [-0.804, -0.119, 19.733], [-4.653, -3.443, 19.722], [-2.74, 2.11, 19.736], [-6.589, -1.224, 19.742], [-4.672, 4.313, 19.748], [-8.52, 0.972, 19.771], [-8.463, 2.947, 20.631], [-4.617, 6.287, 20.616], [-0.768, 1.867, 20.582], [-4.624, -1.464, 20.586], [-2.714, 4.085, 20.645], [-6.565, 0.742, 20.653]]}, "structure_relaxed_in_r2scan": {"lattice_angstrom": [[-1.923, 9.993, 0.0], [-7.693, -6.662, 0.0], [2.135, -1.284, 37.278]], "species": ["Ta", "Ta", "Ta", "Ta", "Ta", "Ta", "C", "C", "C", "C", "C", "C", "Ta", "Ta", "Ta", "Ta", "Ta", "Ta", "Ta", "Ta", "Ta", "Ta", "Ta", "Ta", "Si", "Si", "Si", "Si", "Si", "Si", "Si", "Si", "Si", "Si", "Si", "Ta", "Si", "Ta", "Si", "Si", "Si", "Si", "Si", "Si", "Si", "Si", "Si", "Si", "Si", "Si", "Si", "Si", "Si", "Si", "Si", "Si", "Si", "Si", "Si", "Si", "Si", "Si", "Si", "Si", "Si", "Si", "Si", "Si", "Si", "Si", "Si", "Si", "Si", "Si", "Si", "Si", "Si", "Si", "Si", "Si", "Si", "Si", "Si", "Si", "Si", "Si", "Si", "Si", "Si", "Si", "Si", "Si", "Si", "Si", "Si", "Si", "Si", "Si", "Si", "Si", "Si", "Si", "Si", "Si", "Si", "Si", "Si", "Si", "Si", "Si", "Si", "Si", "Si", "Si", "Si", "Si", "Si", "Si", "Si", "Si", "Si", "Si", "Si", "Si", "Ta", "Si", "Si", "Si", "Si", "Si", "Si", "Si", "Si", "Si", "Si", "Si", "Si", "Ta", "Ta", "Ta", "Ta", "Ta", "Ta", "Ta", "Ta", "Ta", "Ta", "Ta", "Ta", "C", "C", "C", "C", "C", "C", "Ta", "Ta", "Ta", "Ta", "Ta", "Ta", "Ta", "Ta", "Ta", "Ta", "Ta", "Ta", "C", "C", "C", "C", "C", "C", "Ta", "Ta", "Ta", "Ta", "Ta", "Ta", "Ta", "Ta", "Ta", "Ta", "Ta", "Ta", "C", "C", "C", "C", "C", "C", "Ta", "Ta", "Ta", "Ta", "Ta", "Ta"], "cartesian_positions_angstrom": [[-3.739, 0.356, -15.685], [-5.669, 2.571, -15.685], [-7.601, -2.972, -15.669], [-7.606, 4.78, -15.66], [-1.817, 5.905, -15.675], [-3.764, 8.104, -15.653], [-3.725, 2.309, -14.84], [-5.612, -3.23, -14.826], [-5.626, 4.56, -14.812], [-1.78, 0.099, -14.807], [-7.585, -1.018, -14.803], [-9.472, 1.235, -14.798], [-5.59, -1.218, -14.07], [-1.729, 2.112, -14.046], [-3.619, 4.296, -14.028], [-7.482, 0.984, -13.991], [-9.47, 3.182, -13.848], [-5.604, 6.513, -13.825], [-6.527, -4.014, -12.976], [-6.544, 3.751, -12.951], [-2.72, -0.675, -12.948], [-4.628, 1.574, -12.913], [-8.439, -1.752, -12.852], [-2.708, 7.084, -12.968], [-6.336, -0.113, -11.83], [-2.8, 3.023, -11.83], [-4.988, -2.071, -11.763], [-0.883, 1.446, -11.761], [-4.296, 5.174, -11.767], [-8.104, 2.015, -11.71], [-6.479, 5.701, -11.111], [-2.715, 9.175, -11.056], [-5.232, 3.145, -10.787], [-4.093, 0.038, -10.782], [-7.86, 0.261, -10.181], [-4.618, 7.526, -10.698], [-7.072, -3.168, -10.595], [-8.424, 4.207, -10.458], [-2.272, 6.173, -10.56], [-1.661, 3.971, -10.137], [-5.741, 3.289, -8.413], [-1.959, 9.91, -8.33], [-5.877, -3.401, -8.471], [-3.848, -0.02, -8.39], [-7.612, -0.027, -7.942], [-3.735, 6.609, -8.374], [-1.968, 3.314, -7.983], [-3.875, -2.289, -7.642], [-7.709, 4.37, -7.543], [-5.677, 1.132, -7.439], [-1.918, 1.028, -7.484], [-1.913, 7.752, -7.414], [-3.922, 4.455, -7.446], [-7.662, -2.303, -7.376], [-7.693, -2.221, -5.104], [-1.923, 7.773, -5.104], [-5.77, 1.11, -5.104], [-7.693, 4.442, -5.104], [-1.923, 1.11, -5.104], [-3.846, 4.442, -5.104], [-3.846, -2.221, -5.104], [-5.77, -1.11, -4.318], [-7.693, 2.221, -4.318], [-3.846, 2.221, -4.318], [-5.77, 5.552, -4.318], [-7.693, -4.442, -4.318], [-1.923, 5.552, -4.318], [-1.923, -1.11, -4.318], [-5.77, -1.11, -1.963], [-7.693, 2.221, -1.963], [-3.846, 2.221, -1.963], [-5.77, 5.552, -1.963], [-7.693, -4.442, -1.963], [-1.923, 5.552, -1.963], [-1.923, -1.11, -1.963], [-3.846, 0.0, -1.178], [-5.77, 3.331, -1.178], [-1.923, 3.331, -1.178], [-3.846, 6.662, -1.178], [-5.77, -3.331, -1.178], [-7.693, 0.0, -1.178], [-1.923, 9.993, -1.178], [-3.846, 0.0, 1.178], [-5.77, 3.331, 1.178], [-1.923, 3.331, 1.178], [-3.846, 6.662, 1.178], [-5.77, -3.331, 1.178], [-7.693, 0.0, 1.178], [-1.923, 9.993, 1.178], [-1.923, 1.11, 1.963], [-3.846, 4.442, 1.963], [-7.693, -2.221, 1.963], [-1.923, 7.773, 1.963], [-3.846, -2.221, 1.963], [-5.77, 1.11, 1.963], [-7.693, 4.442, 1.963], [-1.923, 1.11, 4.318], [-3.846, 4.442, 4.318], [-7.693, -2.221, 4.318], [-1.923, 7.773, 4.318], [-3.846, -2.221, 4.318], [-5.77, 1.11, 4.318], [-7.693, 4.442, 4.318], [-7.693, -4.442, 5.104], [-1.923, 5.552, 5.104], [-5.77, -1.11, 5.104], [-7.693, 2.221, 5.104], [-1.923, -1.11, 5.104], [-3.846, 2.221, 5.104], [-5.77, 5.552, 5.104], [-5.753, -1.089, 7.397], [-1.864, -1.092, 7.414], [-1.917, 5.566, 7.462], [-7.674, 2.335, 7.469], [-7.662, -4.447, 7.452], [-5.776, 5.529, 7.53], [-3.9, 2.153, 7.521], [-7.65, 0.07, 8.087], [-1.98, 3.336, 8.215], [-3.837, 6.704, 8.208], [-9.614, 3.261, 8.449], [-3.802, -0.136, 8.273], [-5.756, -3.245, 8.276], [-5.762, 3.33, 8.481], [-7.768, -4.324, 10.041], [-2.867, 3.266, 10.385], [-7.32, 0.088, 10.364], [-9.605, 2.246, 10.673], [-3.898, 6.994, 10.537], [-3.637, -0.832, 10.582], [-5.646, -2.73, 10.634], [-1.74, 0.639, 10.913], [-5.534, 3.533, 11.009], [-4.172, 1.409, 11.219], [-7.904, -2.123, 11.241], [-7.553, 4.937, 11.177], [-1.76, 6.469, 11.31], [-5.732, -0.579, 12.336], [-3.727, 4.956, 12.375], [-7.668, 1.65, 12.452], [-3.758, -2.817, 12.381], [-1.788, 2.771, 12.576], [-7.554, -6.076, 12.609], [-6.59, -3.327, 13.336], [-2.82, 0.024, 13.373], [-2.807, 7.776, 13.449], [-4.784, 2.232, 13.491], [-6.606, 4.397, 13.47], [-8.582, -1.141, 13.548], [-6.58, -1.374, 14.276], [-4.668, -3.589, 14.274], [-4.64, 4.214, 14.299], [-8.535, 0.871, 14.31], [-0.872, -0.262, 14.323], [-2.781, 1.953, 14.337], [-4.624, 6.176, 15.14], [-6.563, 0.601, 15.159], [-4.623, -1.599, 15.13], [-2.731, 3.939, 15.2], [-0.783, 1.73, 15.203], [-8.48, 2.832, 15.204], [-5.6, 3.385, 16.154], [-1.757, 6.721, 16.164], [-5.598, -4.382, 16.12], [-1.76, -1.048, 16.138], [-7.513, -2.173, 16.137], [-3.682, 1.158, 16.146], [-1.725, 8.69, 17.034], [-5.565, 5.364, 17.009], [-1.72, 0.92, 17.032], [-5.553, -2.406, 16.996], [-3.649, 3.133, 17.041], [-7.489, -0.197, 17.023], [-7.447, 1.779, 17.909], [-3.61, 5.117, 17.899], [-7.445, -5.989, 17.905], [-3.601, -2.656, 17.883], [-1.682, 2.894, 17.905], [-5.528, -0.439, 17.892], [-6.503, 4.552, 18.868], [-2.646, 7.878, 18.874], [-6.494, -3.218, 18.858], [-2.649, 0.107, 18.864], [-8.42, -1.003, 18.872], [-4.581, 2.331, 18.875], [-0.683, -0.139, 19.744], [-4.536, -3.467, 19.737], [-2.618, 2.087, 19.744], [-6.464, -1.246, 19.743], [-4.549, 4.298, 19.757], [-8.389, 0.964, 19.76], [-8.337, 2.936, 20.631], [-4.505, 6.272, 20.62], [-0.652, 1.842, 20.591], [-4.509, -1.49, 20.597], [-2.587, 4.068, 20.63], [-6.436, 0.726, 20.642]]}}], "notes_on_the_results": {"notes": ["the chemical potentials given are in the middle of the range that the two crystals allow; the search could add or remove atoms at those, as if from a reservoir, and the interface energy includes what that gained; had the two crystals been their only source, with pure elements left over, the same cells would give about 2.0 J/m², or less if those elements reacted in turn"]}, "run_times": ["structure search with the learned potential PET-MAD, 6 runs (125 to 222 atoms): 516 to 1,253 s each on 16 vCPUs (AMD EPYC).", "r²SCAN relaxation in our DFT code, 3 runs (194 to 222 atoms): 251 to 538 s each on 16 vCPUs (AMD EPYC, Intel Xeon).", "r²SCAN single point in our DFT code (222 atoms): 431 s on 60 vCPUs (AMD EPYC).", "r²SCAN single point in our DFT code, 2 runs (194 to 197 atoms): 221 to 233 s each on 16 vCPUs (AMD EPYC)."]}